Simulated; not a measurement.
{"formula": "BaGaF5", "space_group": "C2/c", "property": "spin–orbit splittings at the band edges", "method": {"name": "r²SCAN with spin–orbit coupling", "program": "dft", "known_error": "In our tests on 11 semiconductors with no atom heavier than tellurium, r²SCAN's split-off energies were typically 5% under the measured ones (in Carrier and Wei, arXiv:cond-mat/0403409), while its gaps are usually too narrow, and its spin splittings have had only one test against measurement (Sakano et al., arXiv:1205.3005)."}, "notes": ["The bands, and so the gap, were made self-consistent with spin–orbit coupling, with no atom moved.", "The crystal has an inversion, which with time reversal keeps every level twofold, so no band's spins are split.", "Coordinates of k are in the reciprocal axes of the conventional cell.", "The remaining notes are on the crystal's structure and ground state.", "The gap of a halide in r²SCAN is typically 25 to 35% too narrow, by our tests."], "caution": "The crystal's structure or ground state is in some doubt; see the notes after the results.", "structure": {"cell": {"a": 9.382, "b": 6.707, "c": 8.035, "beta": 114}, "sites": [["Ba", "4e", 0, 0.4619, 0.25], ["Ga", "4a", 0, 0, 0], ["F", "4e", 0, 0.0459, 0.25], ["F", "8f", 0.0644, 0.2678, 0.0043], ["F", "8f", 0.2019, 0.087, 0.605]], "relaxed_in": "r²SCAN", "starting_structure": "a calculated one from the Alexandria database"}, "values": {"r²SCAN_gap_without_the_coupling_eV": 6.8, "r²SCAN_gap_with_the_coupling_eV": 6.8, "valence_top_at": "zone-boundary point k = (1, 0, 0)", "conduction_bottom_at": "Γ", "valence_spin_splitting_meV": 0, "valence_spin_splitting_coefficient_α_eV_Å": 0, "conduction_spin_splitting_meV": 0, "conduction_spin_splitting_coefficient_α_eV_Å": 0}, "ground_state": {"method": "r²SCAN", "program": "dft", "energy_above_hull_meV_per_atom": 82, "magnetic_order": "none"}, "notes_on_the_results": {"notes": ["Without the coupling, neither edge is a threefold level that lies clear of the other bands, so no split-off energy is given.", "The remaining notes are on the crystal's structure and ground state.", "Started from a learned potential's guess instead, DFT relaxes the crystal into another form, with space group C2/c and 14.34 Å³ per atom, which is 4 meV per atom lower.", "The crystal lies 82 meV per atom above another structure of this formula, a measured one (COD 1529817) in space group P2_12_12_1."]}, "run_times": {"this_property": ["r²SCAN+SOC single point with band energies (14 atoms, 48 k-points, with a search for the band edges over many further k-points): 11 s on 16 vCPUs (AMD EPYC)."]}}